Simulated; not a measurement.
{"formula": "SrVO(PO4)", "space_group": "C2/c", "property": "infrared spectrum", "method": {"name": "r²SCAN+U (U = 1 eV on V), from the harmonic vibrations at Γ and the Born charges, with those charges from Berry phases, and with the electronic permittivity in HSE06", "program": "dft", "known_error": "In our tests of r²SCAN on 200 measured infrared and Raman lines of 41 crystals, half of the frequencies were within 1.6% and nine in ten within 7%, soft ones worst, but no intensity was compared with a measurement; none of those tests was on a magnet."}, "notes": ["In our tests HSE06's electronic permittivity was 5% below the measured one in MnO, and 7 to 25% below PBEsol+U's in four oxides.", "By symmetry, the optical modes are 9Ag + 12Bg, seen in Raman spectra alone; and 11Au + 13Bu, seen in infrared spectra alone.", "Only a few kinds of bond are examined in naming a mode's motion, so it may also stretch others.", "The lines are at their harmonic, transverse frequencies. Stability away from Γ wasn't calculated. Intensities are areas, averaged over directions and for a mole of the formula as it's written. A relative one has the largest as 100, and is null where symmetry forbids the line. Brackets give the direction of the field that is absorbed. Only the main shares of the kinetic energy are given.", "The remaining notes are on the crystal's structure and ground state.", "In our tests on oxides, the gap in r²SCAN with a U missed measured ones by 0.5 eV on average, and was about as often too wide as too narrow.", "r²SCAN+U can choose the wrong magnetic order, or give one to a crystal that really has none."], "caution": "The crystal's structure or ground state is in some doubt; see the notes after the results.", "values": {"infrared_active_lines": 24, "strongest_line_cm-1": 651, "its_intensity_km_per_mol": 2176, "total_intensity_km_per_mol": 8215, "highest_polar_longitudinal_frequency_cm-1": 1099, "lines": [{"frequency_cm-1": 67, "symmetry": "Bg", "relative_intensity": null, "raman_active": true, "kinetic_energy": "Sr 88%"}, {"frequency_cm-1": 90, "symmetry": "Bu (⊥ b)", "relative_intensity": 5, "raman_active": false, "kinetic_energy": "Sr 60%, V 20%, O 18%"}, {"frequency_cm-1": 122, "symmetry": "Bg", "relative_intensity": null, "raman_active": true, "kinetic_energy": "O 62%, Sr 20%, P 18%"}, {"frequency_cm-1": 145, "symmetry": "Ag", "relative_intensity": null, "raman_active": true, "kinetic_energy": "Sr 70%, O 22%"}, {"frequency_cm-1": 155, "symmetry": "Au (∥ b)", "relative_intensity": 2, "raman_active": false, "kinetic_energy": "V 66%, O 23%"}, {"frequency_cm-1": 159, "symmetry": "Bg", "relative_intensity": null, "raman_active": true, "kinetic_energy": "Sr 68%, O 26%"}, {"frequency_cm-1": 164, "symmetry": "Bu (⊥ b)", "relative_intensity": 1, "raman_active": false, "kinetic_energy": "Sr 52%, V 28%, O 17%"}, {"frequency_cm-1": 196, "symmetry": "Bu (⊥ b)", "relative_intensity": 10, "raman_active": false, "kinetic_energy": "V 49%, O 44%"}, {"frequency_cm-1": 214, "symmetry": "Au (∥ b)", "relative_intensity": 2, "raman_active": false, "kinetic_energy": "Sr 41%, O 39%, V 15%"}, {"frequency_cm-1": 223, "symmetry": "Bg", "relative_intensity": null, "raman_active": true, "kinetic_energy": "O 87%", "motion": "turns PO₄ groups"}, {"frequency_cm-1": 237, "symmetry": "Ag", "relative_intensity": null, "raman_active": true, "kinetic_energy": "O 55%, Sr 28%, P 17%", "motion": "shifts PO₄ groups"}, {"frequency_cm-1": 243, "symmetry": "Bu (⊥ b)", "relative_intensity": 0, "raman_active": false, "kinetic_energy": "O 60%, V 29%"}, {"frequency_cm-1": 248, "symmetry": "Au (∥ b)", "relative_intensity": 16, "raman_active": false, "kinetic_energy": "O 60%, V 25%"}, {"frequency_cm-1": 252, "symmetry": "Bu (⊥ b)", "relative_intensity": 19, "raman_active": false, "kinetic_energy": "O 47%, V 40%", "motion": "stretches V–O"}, {"frequency_cm-1": 261, "symmetry": "Bg", "relative_intensity": null, "raman_active": true, "kinetic_energy": "O 58%, P 30%", "motion": "shifts PO₄ groups"}, {"frequency_cm-1": 270, "symmetry": "Bu (⊥ b)", "relative_intensity": 5, "raman_active": false, "kinetic_energy": "O 63%, V 22%"}, {"frequency_cm-1": 281, "symmetry": "Ag", "relative_intensity": null, "raman_active": true, "kinetic_energy": "O 92%", "motion": "turns PO₄ groups"}, {"frequency_cm-1": 287, "symmetry": "Bu (⊥ b)", "relative_intensity": 39, "raman_active": false, "kinetic_energy": "O 55%, V 42%"}, {"frequency_cm-1": 295, "symmetry": "Bg", "relative_intensity": null, "raman_active": true, "kinetic_energy": "O 90%"}, {"frequency_cm-1": 298, "symmetry": "Au (∥ b)", "relative_intensity": 9, "raman_active": false, "kinetic_energy": "V 68%, O 27%", "motion": "stretches V–O"}, {"frequency_cm-1": 300, "symmetry": "Bu (⊥ b)", "relative_intensity": 0, "raman_active": false, "kinetic_energy": "O 91%", "motion": "turns PO₄ groups"}, {"frequency_cm-1": 317, "symmetry": "Bg", "relative_intensity": null, "raman_active": true, "kinetic_energy": "O 96%", "motion": "turns PO₄ groups"}, {"frequency_cm-1": 333, "symmetry": "Au (∥ b)", "relative_intensity": 8, "raman_active": false, "kinetic_energy": "O 82%"}, {"frequency_cm-1": 392, "symmetry": "Ag", "relative_intensity": null, "raman_active": true, "kinetic_energy": "O 99%"}, {"frequency_cm-1": 425, "symmetry": "Au (∥ b)", "relative_intensity": 1, "raman_active": false, "kinetic_energy": "O 78%, V 22%", "motion": "bends PO₄ groups"}, {"frequency_cm-1": 427, "symmetry": "Ag", "relative_intensity": null, "raman_active": true, "kinetic_energy": "O 100%", "motion": "bends PO₄ groups"}, {"frequency_cm-1": 462, "symmetry": "Ag", "relative_intensity": null, "raman_active": true, "kinetic_energy": "O 98%", "motion": "bends PO₄ groups"}, {"frequency_cm-1": 465, "symmetry": "Au (∥ b)", "relative_intensity": 0, "raman_active": false, "kinetic_energy": "O 95%", "motion": "bends PO₄ groups"}, {"frequency_cm-1": 523, "symmetry": "Au (∥ b)", "relative_intensity": 1, "raman_active": false, "kinetic_energy": "V 63%, O 37%"}, {"frequency_cm-1": 544, "symmetry": "Bu (⊥ b)", "relative_intensity": 8, "raman_active": false, "kinetic_energy": "O 75%, P 24%", "motion": "bends PO₄ groups"}, {"frequency_cm-1": 571, "symmetry": "Bg", "relative_intensity": null, "raman_active": true, "kinetic_energy": "O 82%, P 18%", "motion": "bends PO₄ groups"}, {"frequency_cm-1": 573, "symmetry": "Au (∥ b)", "relative_intensity": 4, "raman_active": false, "kinetic_energy": "O 73%, P 24%", "motion": "bends PO₄ groups"}, {"frequency_cm-1": 582, "symmetry": "Bu (⊥ b)", "relative_intensity": 9, "raman_active": false, "kinetic_energy": "O 72%, P 24%", "motion": "bends PO₄ groups"}, {"frequency_cm-1": 586, "symmetry": "Ag", "relative_intensity": null, "raman_active": true, "kinetic_energy": "O 77%, P 23%", "motion": "bends PO₄ groups"}, {"frequency_cm-1": 586, "symmetry": "Bg", "relative_intensity": null, "raman_active": true, "kinetic_energy": "O 77%, P 22%", "motion": "bends PO₄ groups"}, {"frequency_cm-1": 633, "symmetry": "Bg", "relative_intensity": null, "raman_active": true, "kinetic_energy": "O 97%", "motion": "stretches V–O"}, {"frequency_cm-1": 651, "symmetry": "Bu (⊥ b)", "relative_intensity": 100, "raman_active": false, "kinetic_energy": "O 79%, V 21%", "motion": "stretches V–O"}, {"frequency_cm-1": 937, "symmetry": "Au (∥ b)", "relative_intensity": 2, "raman_active": false, "kinetic_energy": "O 98%", "motion": "stretches P–O symmetrically"}, {"frequency_cm-1": 944, "symmetry": "Ag", "relative_intensity": null, "raman_active": true, "kinetic_energy": "O 100%", "motion": "stretches P–O symmetrically"}, {"frequency_cm-1": 977, "symmetry": "Bu (⊥ b)", "relative_intensity": 46, "raman_active": false, "kinetic_energy": "O 56%, P 44%", "motion": "stretches P–O antisymmetrically"}, {"frequency_cm-1": 991, "symmetry": "Bu (⊥ b)", "relative_intensity": 39, "raman_active": false, "kinetic_energy": "O 59%, P 41%", "motion": "stretches P–O antisymmetrically"}, {"frequency_cm-1": 997, "symmetry": "Ag", "relative_intensity": null, "raman_active": true, "kinetic_energy": "O 57%, P 42%", "motion": "stretches P–O antisymmetrically"}, {"frequency_cm-1": 998, "symmetry": "Au (∥ b)", "relative_intensity": 50, "raman_active": false, "kinetic_energy": "O 56%, P 44%", "motion": "stretches P–O antisymmetrically"}, {"frequency_cm-1": 1012, "symmetry": "Bg", "relative_intensity": null, "raman_active": true, "kinetic_energy": "O 56%, P 44%", "motion": "stretches P–O antisymmetrically"}, {"frequency_cm-1": 1070, "symmetry": "Bg", "relative_intensity": null, "raman_active": true, "kinetic_energy": "O 59%, P 41%", "motion": "stretches P–O antisymmetrically"}]}, "structure": {"cell": {"a": 6.713, "b": 8.987, "c": 7.021, "beta": 112.97}, "sites": [["Sr", "4e", 0, 0.3315, 0.25], ["V", "4a", 0, 0, 0], ["P", "4e", 0, 0.6834, 0.25], ["O", "4e", 0, 0.0635, 0.25], ["O", "8f", 0.0988, 0.2186, 0.6275], ["O", "8f", 0.1723, 0.4187, 0.9063]], "relaxed_in": "r²SCAN+U (U = 1 eV on V)", "starting_structure": "a calculated one from the Alexandria database"}, "ground_state": {"method": "r²SCAN+U", "program": "dft", "energy_above_hull_meV_per_atom": 31, "magnetic_order": "ferromagnetic", "kind_of_order_is_decided_in_this_method": false}, "notes_on_the_results": {"notes": ["The Born charges, as means over directions and each element's atoms, are 2.58 for Sr, 3.99 for V, 3.69 for P and −2.05 for O. A line's dipole needn't follow from the mean Born charges, since their principal values run from 2.12 to 6.83 for V and from −5.74 to −0.68 for O.", "The remaining notes are on the crystal's structure and ground state.", "The magnetic order is undecided, since the lowest states are too close to rank with confidence."]}, "run_times": {"this_property": ["r²SCAN+U finite-difference Γ-point phonons with their ground state (16 atoms, 245 k-points, spin-polarised): 42 min on 16 vCPUs (Intel Xeon).", "r²SCAN+U single point with Berry-phase polarisation, 28 runs (16 atoms, 294 k-points, spin-polarised): 19 s to 3.2 min each on 16 vCPUs, summing to 33 min.", "HSE06 single point (16 atoms, 45 k-points, spin-polarised): 3.1 min on 16 vCPUs (Intel Xeon).", "HSE06 DFPT permittivity and Born charges with their ground state (16 atoms, 45 k-points, further k-points of its own for the field's response, spin-polarised): 12 min on 32 vCPUs (Intel Xeon).", "Together these used 27 vCPU-hours."]}}